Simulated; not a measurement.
{"formula": "Cu(SCN)2", "space_group": "P-1", "property": "surface energy and band edges", "of": {"face": "(0 0 1)", "termination": "S, with C at 0.43 Å beneath it as cut"}, "method": {"name": "r²SCAN+rVV10 on a slab, with HSE06 for the band edges that are marked so", "program": "dft", "known_error": "Magnets with a gap are untested, and on ten faces of other crystals ionisation energies were on average 0.8 eV too low in r²SCAN and 0.4 eV off in HSE06, and up to 1.7 and 1.1 too low."}, "notes": ["The slab was started in the crystal's magnetic order, and no other was tried at the face.", "Layers, chains or molecules can stay where the learned potential left them, with forces under the limit, so the outer atoms' moves are unsure.", "The moments are sizes, for each element's outermost atoms, however deep those lie. Each is within a sphere whose radius is about 0.4 of its atom's shortest bond, so a change in that bond at the face changes the value by that alone.", "The cut breaks no bond between nearest neighbours.", "The slab's atoms weren't shaken in DFT, so any distortion that orders the orbitals at the face may have been missed. In our tests with a U on six faces whose ions have a choice of orbitals, shaking lowered two surface energies, by 12 and 23%.", "The slab is bare and stoichiometric. A learned potential (PET-OMat) chose its cut and starting positions, from which r²SCAN+rVV10 relaxed it, with its middle held. A reconstruction may have been missed.", "The remaining notes are on the crystal's structure and ground state.", "Without a U, the gap in r²SCAN+rVV10 of a compound with moments on an open d shell can be several times too narrow.", "r²SCAN+rVV10 can choose the wrong magnetic order, or give one to a crystal that really has none."], "structure": {"cell": {"a": 3.829, "b": 5.47, "c": 6.006, "alpha": 79.43, "beta": 85.27, "gamma": 71.05}, "sites": [["Cu", "1a", 0, 0, 0], ["C", "2i", 0.2268, 0.513, 0.7868], ["N", "2i", 0.1621, 0.7196, 0.8379], ["S", "2i", 0.3232, 0.2249, 0.7145]], "relaxed_in": "r²SCAN+rVV10", "starting_structure": "a measured one from the Crystallography Open Database", "slab": {"atoms": 42, "thickness_A": 17.7, "surface_cell": {"a": 5.57, "b": 7.63, "gamma": 68.9}}}, "values": {"surface_energy_J_per_m2": 0.12, "ionisation_energy_eV": 6.29, "electron_affinity_eV": 5.39, "ionisation_energy_hse06_eV": 6.95, "electron_affinity_hse06_eV": 4.68, "gap_at_face_eV": 0.9, "tensile_surface_stress_averaged_over_directions_N_per_m": 0.0, "outer_atoms_move_out_from_slab_middle_A": {"S": 0.02}, "moment_within_spheres_of_topmost_atoms_μB": {"Cu": 0.48}, "their_moment_within_spheres_in_the_crystal_μB": {"Cu": 0.48}}, "ground_state": {"method": "r²SCAN+rVV10", "program": "dft", "energy_above_hull_meV_per_atom": 341, "magnetic_order": "antiferromagnetic"}, "run_times": {"this_property": ["The learned potential PET-OMat, first guess at the structure, which DFT may not use (14 atoms): 10 s on 4 vCPUs (AMD EPYC).", "The learned potential PET-OMat, screening and relaxations of candidate slabs, 3 runs (at most 96 atoms): from 84 s (1 face) to 8.8 min (14 faces) on 16 vCPUs, summing to 12 min.", "r²SCAN+rVV10 relaxation in a fixed cell (28 atoms, 12 k-points, spin-polarised, cell with vacuum, 5 steps): 16 s on 16 vCPUs (AMD EPYC).", "r²SCAN+rVV10 single point, 12 runs (spin-polarised): from 7 s (14 atoms, 144 k-points) to 56 s (42 atoms, 24 k-points, cell with vacuum) on 16 vCPUs, summing to 5.0 min.", "r²SCAN+rVV10 relaxation in a fixed cell, 5 runs (spin-polarised, cell with vacuum): from 28 s (70 atoms, 9 k-points, 2 steps) to 74 s (42 atoms, 9 k-points, 5 steps) on 16 vCPUs, summing to 4.4 min.", "r²SCAN+rVV10 single point with band energies, 5 runs (spin-polarised): from 7 s (14 atoms, 36 k-points, bands at 1 k-point) to 2.2 min (84 atoms, 15 k-points, bands at 17 k-points, cell with vacuum) on 16 vCPUs, summing to 4.6 min.", "HSE06 single point with band energies (14 atoms, 36 k-points, bands at 3 k-points, spin-polarised): 31 s on 16 vCPUs (Intel Xeon).", "HSE06 single point, 3 runs (spin-polarised, cell with vacuum): from 48 s (28 atoms, 9 k-points) to 4.0 min (56 atoms, 6 k-points) on 16 vCPUs, summing to 8.4 min.", "Together these used 9.5 vCPU-hours.", "These runs were for 3 cuts of its faces together."]}}